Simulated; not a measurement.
{"formula": "NaMoO3F", "space_group": "P2_1/m", "property": "refractive index and optical absorption", "method": {"name": "r²SCAN by independent particles, moved to HSE06's gap, without excitons, local fields, phonons or spin–orbit coupling", "program": "dft", "known_error": "In our tests on 54 crystals with direct gaps over 1.2 eV, it missed the refractive index measured below the gap by 3% on average, while Abbe numbers were about a quarter too high, and absorption near the edge was often only half the measured."}, "notes": ["The onsets share the error of HSE06's gap. In our tests on 35 oxides of early transition metals to which it gave over 4 eV, HSE06's gap was always wider than the measured one, mostly an edge of absorption, by 1.0 eV on average.", "Coordinates of k are in the reciprocal axes of the conventional cell.", "The remaining notes are on the crystal's structure and ground state.", "In a wide-gap oxide of Ti, V, Nb, Ta, Mo or W, the gap in r²SCAN is typically 0 to 15% below the measured edge of absorption, by our tests."], "values": {"refractive_index_at_long_wavelengths": 1.91, "electronic_permittivity": 3.66, "refractive_index_at_589_nm": 1.96, "refractive_index_at_589_nm_by_polarisation": {"at 12° from c": 1.88, "along b": 1.95, "at 32° from a": 2.06}, "birefringence_at_long_wavelengths": 0.169, "birefringence_at_589_nm": 0.187, "abbe_number": 25, "onset_of_direct_absorption_at_1_per_μm_eV": 4.84, "onset_above_band_gap_eV": 0.05, "onset_of_direct_absorption_at_10_per_μm_eV": 4.92, "direct_absorption_at_589_nm_per_μm": 0, "efficiency_of_an_ideal_solar_cell_0.5_μm_thick_by_direct_absorption_percent": 0.0}, "structure": {"cell": {"a": 6.497, "b": 3.677, "c": 7.222, "beta": 110.73}, "sites": [["Na", "2e", 0.0989, 0.25, 0.2027], ["Mo", "2e", 0.3909, 0.25, 0.7807], ["O", "2e", 0.2045, 0.25, 0.547], ["O", "2e", 0.5953, 0.25, 0.1311], ["O", "2e", 0.6385, 0.25, 0.7445], ["F", "2e", 0.1331, 0.25, 0.8967]], "relaxed_in": "r²SCAN", "starting_structure": "a calculated one from the Materials Project"}, "ground_state": {"method": "r²SCAN", "program": "dft", "energy_above_hull_meV_per_atom": 0, "magnetic_order": "none"}, "notes_on_the_results": {"notes": ["Every transition is moved up by 1.14 eV, which makes the least direct gap 4.82 eV, as in HSE06. The band gap in HSE06 is 4.79 eV, and without phonons nothing is absorbed between the two.", "The transition across r²SCAN's least direct gap, at the zone-boundary point k = (0.5, 0, 0), is forbidden or nearly so: its Kane energy 2|p|²/m is under 0.01 eV. The first transition at that point whose mean Kane energy is 1 eV or more lies 1.01 eV higher.", "Some polarisation reaches 1 per μm at 4.82 eV, and at 4.91 eV all of them do, a spread of 0.09 eV. The first polarisation lies along b and the last nearly perpendicular to the ab plane, 90° apart.", "Up to 12 eV, the mean ε₂, smoothed by 0.1 eV, has peaks of 7.2 at 5.8 eV, 2.1 at 8.2 eV, 4.3 at 9.2 eV and 4.5 at 10.8 eV."]}, "run_times": {"this_property": ["HSE06 single point with band energies (12 atoms, 45 k-points, bands at 11 k-points): 13 s on 16 vCPUs (AMD EPYC).", "r²SCAN single point with independent-particle optics (12 atoms, 96 k-points, 94 bands, k·p interpolation between the k-points): 63 s on 4 vCPUs (Intel Xeon).", "r²SCAN single point with independent-particle optics (12 atoms, 96 k-points, 1 k-point for the optics, 31 empty bands): 20 s on 4 vCPUs (Intel Xeon).", "Together these used 9.0 vCPU-minutes."]}}